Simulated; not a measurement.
{"formula": "Sn3Ge", "space_group": "P-4m2", "property": "surface energy and work function", "of": {"face": "(0 0 1)", "terminations": ["Sn, with Sn at 1.69 Å and Ge at 3.18 Å beneath it as cut", "Sn, with Ge at 1.49 Å beneath it as cut"]}, "method": {"name": "r²SCAN on a slab", "program": "dft", "known_error": "In our r²SCAN tests, work functions were 0.2 eV too low on average and up to 0.7 (37 faces of 16 crystals), and five elements' mean surface energies within 21% of measurement; compounds' are untested."}, "notes": ["The surface stress is rough: in our test on one face of a metal, it went from 0.8 to 1.9 N/m with the mesh and the thickness.", "The cut breaks 9.9 Sn–Sn (2.81 Å) bonds per nm², for the two new faces together.", "The slab's two sides differ, so its energy and stress are their means, and any pair of numbers is in the order of the terminations.", "The slab is bare and stoichiometric. A learned potential (PET-OMat) chose its cut and starting positions, from which r²SCAN relaxed it, with its middle held. A reconstruction may have been missed, and no other thickness was tried.", "The values leave out spin–orbit coupling.", "The remaining notes are on the crystal's structure and ground state.", "r²SCAN puts grey tin, the reference for Sn, about 0.1 eV per atom too far below white tin, the metal (against the real difference in Mehl et al., arXiv:2010.07168). So a metal's formation energy can be about 0.1 eV too high for each Sn atom, as our fit to measured intermetallics also finds, with a wide scatter. That changes its energy above the hull only where elemental Sn is a competing phase."], "caution": "Some of these results are doubtful; see the notes after them.", "values": {"mean_surface_energy_J_per_m2": 0.72, "work_function_eV": [4.34, 4.36], "mean_tensile_surface_stress_averaged_over_directions_N_per_m": 0.6, "outer_atoms_move_out_from_slab_middle_A": [{"Sn": {"least": -0.66, "greatest": 0.2}}, {"Sn": {"least": -0.6, "greatest": 0.16}}]}, "structure": {"cell": {"a": 4.486, "c": 6.37}, "sites": [["Sn", "1a", 0, 0, 0], ["Sn", "2g", 0, 0.5, 0.266], ["Ge", "1c", 0.5, 0.5, 0.5]], "relaxed_in": "r²SCAN", "starting_structure": "an ordered model of a disordered alloy, made by putting other elements into a structure from the Materials Project or the Crystallography Open Database and relaxing it with the learned potential PET-OMat", "slab": {"atoms": 16, "thickness_A": 12.7, "surface_cell": {"a": 4.49, "b": 8.97, "gamma": 90.0}}}, "ground_state": {"method": "r²SCAN", "program": "dft", "energy_above_hull_meV_per_atom": 40, "magnetic_order": "none"}, "notes_on_the_results": {"notes": ["Relaxing forms new Sn–Sn bonds of 2.88 Å in place of severed ones, and doubles the face's cell.", "It moves Sn atoms by up to 1.6 Å, so the values are of a face that has rearranged, and may no longer end as it was cut."]}, "run_times": {"this_property": ["The learned potential PET-OMat, first guess at the structure, which DFT may not use (4 atoms): 8 s on 4 vCPUs (Intel Xeon).", "The learned potential PET-OMat, screening and relaxations of candidate slabs, 3 runs (at most 112 atoms): from 34 s (1 face) to 3.2 min (12 faces) on 16 vCPUs (Intel Xeon), summing to 4.7 min.", "r²SCAN relaxation in a fixed cell, 5 runs (cell with vacuum): from 22 s (12 atoms, 54 k-points, 5 steps) to 2.5 min (32 atoms, 25 k-points, 11 steps) on 16 vCPUs (AMD EPYC), summing to 6.0 min.", "r²SCAN single point, 8 runs: from 15 s (8 atoms, 975 k-points) to 71 s (32 atoms, 49 k-points, cell with vacuum) on 16 vCPUs (AMD EPYC), summing to 4.5 min.", "r²SCAN single point, 2 runs (4 atoms): 32 s (1,755 k-points) and 51 s (1,638 k-points) on 4 vCPUs (AMD EPYC).", "Together these used 4.2 vCPU-hours.", "These runs were for 5 cuts of its faces together."]}}